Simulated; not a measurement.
{"formula": "ZrRhPtAu", "space_group": "Pmmm", "property": "orbital make-up of the electronic states", "method": {"name": "r²SCAN, with Löwdin's projections of the states", "program": "our DFT code", "known_error": "In our tests on 61 crystals, our DFT code and VASP agreed within 0.05 eV on a centre and 1 point on a share nine times in ten, but another choice of orbitals often changes a share by 10 to 60% of itself, and typically moves a centre by 0.1 eV, or by 0.3 for an early metal's d and 0.7 for a metal's p."}, "notes": ["Our DFT code projects the states on free atoms' orbitals, made orthogonal by Löwdin's method, and our own script averages over energy, so counts and shares are approximate.", "A shell's centre is the mean energy of the middle 80% of its filled states, over all its element's atoms, and its marks are the means around their 10% and 90% points. Its count includes its share of the bonds, so a formally empty shell has one too.", "Energies are from the Fermi level, and states are counted down to −12 eV, or −17 for Zr 4d. A shell may have gaps between its marks, so its centre is a mean and needn't be a level. Weight in a distant band can pull a mark far out, and the centre too.", "Densities of states are of both spins, and are converged to about 5%, except beside narrow peaks and in dips. Those at the Fermi level are averaged over about 0.1 eV, so beside a steep edge they take in its tail.", "The rest of the states lies in shells that aren't named, such as most elements' outer s, or in no orbital, as between the atoms. Most metals' empty p shells aren't projected on, so their neighbours' counts and shares take in part of that weight.", "These states are calculated without spin–orbit coupling, which would split Au 5d and Pt 5d."], "structure": {"cell": {"a": 3.84, "b": 4.057, "c": 4.205}, "sites": [["Zr", "1a", 0, 0, 0], ["Rh", "1f", 0.5, 0.5, 0], ["Pt", "1d", 0.5, 0, 0.5], ["Au", "1g", 0, 0.5, 0.5]], "relaxed_in": "r²SCAN", "starting_structure": "a calculated one from the Alexandria database"}, "values": {"filled_shells": {"Zr 4d": {"electrons_per_atom": 2.9, "centre_eV": -4.15, "lower_mark_eV": -7.0, "upper_mark_eV": -1.7}, "Rh 4d": {"electrons_per_atom": 8.4, "centre_eV": -3.06, "lower_mark_eV": -5.7, "upper_mark_eV": -1.5}, "Pt 5d": {"electrons_per_atom": 9.0, "centre_eV": -4.27, "lower_mark_eV": -6.6, "upper_mark_eV": -2.1}, "Au 5d": {"electrons_per_atom": 9.5, "centre_eV": -5.92, "lower_mark_eV": -7.1, "upper_mark_eV": -3.2}}, "states_at_the_fermi_level_per_eV_per_atom": 0.098, "mean_states_per_eV_per_atom_in_ranges_from_the_fermi_level": {"−1.5 to 0 eV": 0.31, "−0.3 to 0 eV": 0.061, "0 to 0.3 eV": 0.2, "0 to 1.5 eV": 1.12}, "shares_at_the_fermi_level_percent": {"Zr 4d": 44, "Rh 4d": 12, "Pt 5d": 7, "Au 5d": 5, "the rest": 33}, "states_at_the_fermi_level_per_eV_per_atom_of_its_element": {"Zr 4d": 0.17, "Rh 4d": 0.045, "Pt 5d": 0.026, "Au 5d": 0.018}}, "ground_state": {"method": "r²SCAN", "program": "our DFT code", "energy_above_hull_meV_per_atom": 1, "magnetic_order": "none"}, "notes_on_the_results": {"notes": ["Within 1.5 eV of the Fermi level the density of states, per eV and atom and averaged over about 0.1 eV, is highest (1.77) at +0.55 eV. It stays above half of that from +0.38 to +1.38 eV. Within 1.5 eV of the Fermi level it is lowest (0.040) at −0.35 eV."]}, "run_times": {"this_property": ["Our DFT code, r²SCAN single point with density of states (4 atoms, 9×9×9 k-mesh, 4,352-point k-mesh for the density of states): 37 s on 4 vCPUs (AMD EPYC)."]}}